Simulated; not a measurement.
{"material": "amorphous Al₂O₃ on Ge", "family": "amorphous oxides melted in DFT on cubic channels", "design": {"channel": "Ge", "host": "Al", "guest": null, "share": 0.1, "nitrogen": 0}, "what": "one periodic stack of amorphous Al₂O₃ and Ge(001), with two interfaces", "formula": "Al60Ge88O106", "method": "A stack is periodic, with two abrupt interfaces on Ge(001), and has no native oxide, interlayer, hydrogen or fixed charge. The insulator has just enough extra anions to take the electrons of the faces' cut bonds. The insulator was first melted and quenched between the faces by the learned potential PET-MAD. It was melted again by Langevin dynamics in r²SCAN (420 eV, Γ point, steps of 3 fs, every mass set to 25 u), for 3.6 ps at 4500 K, and cooled over 8.1 ps. The channel was held as the potential had left it, and its outer three planes were freed below 1100 K. Then r²SCAN relaxed it for up to about eight steps at one k-point, with the channel's inner planes held, and lined up the two sides by the potentials at their atoms. The insulator's edges are medians over 6 cells of the glass alone, which PET-MAD quenched and r²SCAN relaxed. They are from PBE0 with 1/ε∞ of exact exchange, in one snapshot of PET-MAD's zero-point and 300 K vibrations. The channel's edges are HSE06's at r²SCAN's lattice, with the valence edge raised as spin–orbit coupling raises r²SCAN's. The code is our DFT code, but for the channel's lattice and spin–orbit shift and the glass's ε∞, which are VASP's.", "check_against_measurements": {"summary": "This method failed its check, on eight pairs whose measured values were already known, all by internal photoemission in one group. The insulator's conduction edge over the channel's valence edge was 0.46 eV off about its mean miss (root mean square), where 0.35 was asked. The same stacks gave about 0.6 without the DFT melt, and one value for every pair would give 0.22. The edge lay 0.4 eV too low on silicon, on average, with ZrO₂'s 0.9 eV too low, and 0.4 eV too high on Ge and GaAs. Barriers for holes weren't scored. The channel's gap, which the barrier for electrons subtracts, is unchecked, as are the density, the permittivity and the bonds.", "properties": {}}, "caveats": ["The channel's faces keep much of the shape that the potential gave them. In trials, about three quarters of silicon's bonds to the insulator outlasted the DFT melt, and a third of Ge's and GaAs's. A silica-rich glass may melt only in part, as half or more of a silica layer's bonds outlasted it too.", "A stack has a gap if r²SCAN gives it over 0.3 eV at its one k-point. The others are averaged in, and the mean is unsound if they are the majority.", "By our own rule, a cell is partly crystallised if its cations' strongest Bragg peak is over half a perfect crystal's. Glassy ones have 0.15 to 0.4 of it, and some lie between.", "The hybrid's gaps of these glasses can miss those of real films by about 2 eV either way. Silica's is 9.9 eV against a measured 8.9 (Afanas'ev and Stesmans, 2000)."], "against_photoemission": "In this design's mean, the insulator's conduction edge over the channel's valence edge is 0.40 eV above one group's measured value, and the barrier for holes is 0.80 eV above what follows from that group's gap of the insulator. Without the DFT melt, the insulator's conduction edge over the channel's valence edge is 0.47 eV above one group's measured value, and the barrier for holes is 0.73 eV above what follows from that group's gap of the insulator.", "this_stack": {"electron_barrier_ev": 2.038, "hole_barrier_ev": 4.594, "r2scan_gap_at_one_k_point_ev": 0.064}, "mean_of_all_stacks": {"electron_barrier_ev": 2.633, "hole_barrier_ev": 3.999, "percent_with_a_gap": 80.0}, "partly_crystallised": false, "strongest_bragg_peak_of_the_cations": 0.192, "mean_atom_of_the_channel_faces": {"bonds_to_insulator_anions": 2.188, "bonds_to_insulator_cations": 0.125, "bonds_along_the_face": 0.0, "share_with_under_four_bonds": 0.125}, "largest_force_left_ev_angstrom": 0.563, "without_the_dft_melt": {"electron_barrier_ev": 2.965, "hole_barrier_ev": 3.666}, "share_of_face_bonds_that_outlasted_the_dft_melt": 0.24, "share_of_insulator_bonds_that_outlasted_it": 0.09, "oxygen_oxygen_bonds": 0, "structure_from_learned_potential": {"lattice_angstrom": [[11.361, 0.0, 0.0], [0.0, 11.361, 0.0], [0.0, 0.0, 30.838]], "sites_fractional": [["Ge", 0.9914, 0.9955, 0.4522], ["Ge", 0.2803, 0.2713, 0.4607], ["Ge", 0.9803, 0.4781, 0.4547], ["Ge", 0.2276, 0.7343, 0.4621], ["Ge", 0.5278, 0.0191, 0.4654], ["Ge", 0.7324, 0.2442, 0.4673], ["Ge", 0.5024, 0.4832, 0.471], ["Ge", 0.7261, 0.7295, 0.4598], ["Ge", 0.1283, 0.3681, 0.4146], ["Ge", 0.3831, 0.121, 0.4173], ["Ge", 0.1261, 0.8728, 0.4123], ["Ge", 0.382, 0.6194, 0.4226], ["Ge", 0.6193, 0.3697, 0.4172], ["Ge", 0.858, 0.1263, 0.4155], ["Ge", 0.6214, 0.8763, 0.416], ["Ge", 0.8721, 0.6244, 0.4134], ["Ge", 0.9961, 0.2447, 0.3702], ["Ge", 0.2528, 0.0015, 0.3699], ["Ge", 0.9991, 0.7478, 0.3681], ["Ge", 0.2524, 0.5024, 0.3714], ["Ge", 0.4988, 0.2483, 0.3694], ["Ge", 0.7455, 0.9972, 0.3686], ["Ge", 0.4967, 0.747, 0.3715], ["Ge", 0.7443, 0.4973, 0.3699], ["Ge", 0.125, 0.125, 0.3224], ["Ge", 0.375, 0.375, 0.3224], ["Ge", 0.125, 0.625, 0.3224], ["Ge", 0.375, 0.875, 0.3224], ["Ge", 0.625, 0.125, 0.3224], ["Ge", 0.875, 0.375, 0.3224], ["Ge", 0.625, 0.625, 0.3224], ["Ge", 0.875, 0.875, 0.3224], ["Ge", 0.0, 0.0, 0.2763], ["Ge", 0.25, 0.25, 0.2763], ["Ge", 0.0, 0.5, 0.2763], ["Ge", 0.25, 0.75, 0.2763], ["Ge", 0.5, 0.0, 0.2763], ["Ge", 0.75, 0.25, 0.2763], ["Ge", 0.5, 0.5, 0.2763], ["Ge", 0.75, 0.75, 0.2763], ["Ge", 0.125, 0.375, 0.2303], ["Ge", 0.375, 0.125, 0.2303], ["Ge", 0.125, 0.875, 0.2303], ["Ge", 0.375, 0.625, 0.2303], ["Ge", 0.625, 0.375, 0.2303], ["Ge", 0.875, 0.125, 0.2303], ["Ge", 0.625, 0.875, 0.2303], ["Ge", 0.875, 0.625, 0.2303], ["Ge", 0.0, 0.25, 0.1842], ["Ge", 0.25, 0.0, 0.1842], ["Ge", 0.0, 0.75, 0.1842], ["Ge", 0.25, 0.5, 0.1842], ["Ge", 0.5, 0.25, 0.1842], ["Ge", 0.75, 0.0, 0.1842], ["Ge", 0.5, 0.75, 0.1842], ["Ge", 0.75, 0.5, 0.1842], ["Ge", 0.125, 0.125, 0.1382], ["Ge", 0.375, 0.375, 0.1382], ["Ge", 0.125, 0.625, 0.1382], ["Ge", 0.375, 0.875, 0.1382], ["Ge", 0.625, 0.125, 0.1382], ["Ge", 0.875, 0.375, 0.1382], ["Ge", 0.625, 0.625, 0.1382], ["Ge", 0.875, 0.875, 0.1382], ["Ge", 0.0125, 0.9937, 0.0891], ["Ge", 0.2561, 0.242, 0.0913], ["Ge", 0.0024, 0.5001, 0.0945], ["Ge", 0.259, 0.7423, 0.0895], ["Ge", 0.503, 0.9979, 0.0898], ["Ge", 0.7548, 0.2452, 0.0952], ["Ge", 0.5024, 0.5025, 0.0921], ["Ge", 0.748, 0.748, 0.092], ["Ge", 0.1196, 0.3659, 0.0518], ["Ge", 0.3845, 0.1257, 0.0407], ["Ge", 0.1422, 0.8653, 0.0377], ["Ge", 0.3973, 0.632, 0.0415], ["Ge", 0.6424, 0.3795, 0.0526], ["Ge", 0.8732, 0.1197, 0.0505], ["Ge", 0.6134, 0.856, 0.0445], ["Ge", 0.8819, 0.6243, 0.0492], ["Ge", 0.9816, 0.2576, 0.0065], ["Ge", 0.301, 0.9688, 0.9886], ["Ge", 0.9804, 0.7589, 0.9986], ["Ge", 0.2346, 0.5088, 0.0121], ["Ge", 0.5143, 0.2784, 0.0042], ["Ge", 0.7635, 0.9752, 0.0088], ["Ge", 0.5296, 0.7685, 0.9684], ["Ge", 0.7846, 0.4763, 0.004], ["O", 0.1066, 0.5686, 0.5774], ["Al", 0.3241, 0.3327, 0.5512], ["O", 0.9868, 0.6161, 0.7235], ["O", 0.4447, 0.4097, 0.9857], ["Al", 0.4096, 0.8529, 0.8152], ["O", 0.6707, 0.1621, 0.8698], ["Al", 0.3849, 0.9003, 0.6414], ["O", 0.0132, 0.1306, 0.7391], ["O", 0.4631, 0.2615, 0.5685], ["Al", 0.2165, 0.8179, 0.8795], ["O", 0.3751, 0.3755, 0.4893], ["O", 0.0103, 0.6488, 0.8322], ["Al", 0.7737, 0.1314, 0.7202], ["Al", 0.038, 0.29, 0.5937], ["O", 0.26, 0.3287, 0.7504], ["O", 0.5342, 0.488, 0.6672], ["O", 0.0148, 0.3409, 0.9], ["O", 0.6351, 0.6085, 0.4765], ["Al", 0.0062, 0.2428, 0.858], ["Al", 0.209, 0.4895, 0.6098], ["O", 0.6969, 0.0064, 0.8102], ["Al", 0.3956, 0.2517, 0.7703], ["Al", 0.9828, 0.968, 0.8672], ["Al", 0.2087, 0.8559, 0.5643], ["Al", 0.8725, 0.8294, 0.5361], ["Al", 0.0213, 0.1476, 0.6774], ["Al", 0.5698, 0.2251, 0.9054], ["Al", 0.7152, 0.9793, 0.601], ["O", 0.629, 0.0977, 0.7178], ["O", 0.6022, 0.8632, 0.5884], ["O", 0.2344, 0.2648, 0.9088], ["Al", 0.9892, 0.9826, 0.7592], ["Al", 0.0176, 0.5057, 0.7594], ["Al", 0.2118, 0.3723, 0.8026], ["O", 0.3249, 0.9165, 0.8615], ["O", 0.6843, 0.7921, 0.934], ["Al", 0.9674, 0.4269, 0.6709], ["Al", 0.4831, 0.8465, 0.5509], ["O", 0.7247, 0.5531, 0.9599], ["O", 0.246, 0.2238, 0.5164], ["Al", 0.5639, 0.0692, 0.8375], ["O", 0.8664, 0.3681, 0.4717], ["O", 0.0195, 0.1588, 0.5625], ["O", 0.1014, 0.8525, 0.6051], ["O", 0.6282, 0.1251, 0.4846], ["O", 0.8133, 0.2678, 0.7475], ["O", 0.075, 0.2933, 0.8096], ["O", 0.5522, 0.4728, 0.5284], ["Al", 0.5234, 0.0711, 0.7558], ["O", 0.1507, 0.9899, 0.5467], ["Al", 0.6504, 0.5174, 0.6318], ["O", 0.2464, 0.4622, 0.9509], ["Al", 0.6013, 0.3403, 0.5578], ["O", 0.2542, 0.6967, 0.8443], ["Al", 0.7309, 0.8791, 0.7769], ["O", 0.6594, 0.3831, 0.6066], ["O", 0.1542, 0.6303, 0.9901], ["O", 0.0722, 0.0489, 0.6363], ["O", 0.4739, 0.6985, 0.5356], ["O", 0.3532, 0.8538, 0.5873], ["O", 0.2619, 0.0352, 0.9371], ["O", 0.8222, 0.4691, 0.6994], ["O", 0.8608, 0.0903, 0.6749], ["Al", 0.6998, 0.9401, 0.9128], ["O", 0.8088, 0.7585, 0.7944], ["O", 0.4876, 0.7369, 0.8353], ["Al", 0.8482, 0.928, 0.6857], ["O", 0.8906, 0.8881, 0.9977], ["O", 0.1522, 0.5167, 0.785], ["Al", 0.7972, 0.0893, 0.8407], ["Al", 0.15, 0.1446, 0.9273], ["O", 0.3373, 0.4805, 0.5698], ["Al", 0.4001, 0.6208, 0.8503], ["O", 0.4379, 0.9199, 0.9599], ["O", 0.9822, 0.2799, 0.6483], ["O", 0.5925, 0.2264, 0.96], ["O", 0.4481, 0.6203, 0.7275], ["O", 0.9801, 0.5138, 0.5105], ["Al", 0.3995, 0.5684, 0.6756], ["O", 0.0091, 0.9294, 0.698], ["O", 0.7269, 0.9, 0.6507], ["O", 0.5639, 0.9572, 0.885], ["O", 0.4878, 0.8052, 0.6685], ["O", 0.9508, 0.9982, 0.8139], ["Al", 0.3541, 0.2568, 0.8732], ["O", 0.6565, 0.5068, 0.77], ["O", 0.2053, 0.7512, 0.5225], ["Al", 0.2299, 0.8507, 0.7304], ["Al", 0.332, 0.1277, 0.6789], ["O", 0.8325, 0.9815, 0.8843], ["Al", 0.4047, 0.4494, 0.9333], ["O", 0.4777, 0.9806, 0.8005], ["O", 0.1091, 0.5883, 0.902], ["O", 0.1579, 0.7665, 0.6896], ["O", 0.4672, 0.348, 0.8966], ["O", 0.3283, 0.4309, 0.6799], ["O", 0.1235, 0.4559, 0.6596], ["O", 0.5261, 0.1846, 0.7971], ["Al", 0.0201, 0.7656, 0.718], ["Al", 0.5058, 0.5046, 0.7673], ["O", 0.8276, 0.9718, 0.7426], ["O", 0.9307, 0.7093, 0.9451], ["O", 0.6089, 0.8419, 0.7462], ["O", 0.9365, 0.3932, 0.5744], ["O", 0.4172, 0.509, 0.8129], ["O", 0.7082, 0.023, 0.96], ["Al", 0.8572, 0.6324, 0.8182], ["O", 0.0991, 0.8603, 0.763], ["Al", 0.4259, 0.6039, 0.579], ["Al", 0.1218, 0.9066, 0.6577], ["Al", 0.1476, 0.4098, 0.9058], ["O", 0.0849, 0.1108, 0.4702], ["O", 0.3383, 0.6244, 0.6282], ["Al", 0.0211, 0.0049, 0.585], ["O", 0.0747, 0.1722, 0.9745], ["O", 0.2701, 0.9469, 0.6817], ["O", 0.8819, 0.492, 0.7888], ["O", 0.3161, 0.2607, 0.8204], ["Al", 0.2295, 0.632, 0.9369], ["O", 0.7347, 0.7679, 0.5181], ["O", 0.2488, 0.7817, 0.9323], ["Al", 0.503, 0.1609, 0.6123], ["O", 0.7243, 0.302, 0.5239], ["O", 0.8817, 0.2124, 0.8265], ["Al", 0.4888, 0.7708, 0.7281], ["O", 0.6395, 0.1085, 0.5988], ["O", 0.8747, 0.7735, 0.6946], ["O", 0.0588, 0.8382, 0.881], ["O", 0.8884, 0.3699, 0.9841], ["O", 0.4508, 0.2331, 0.6597], ["Al", 0.0833, 0.6353, 0.5255], ["O", 0.3815, 0.5861, 0.9082], ["O", 0.1221, 0.6206, 0.4685], ["O", 0.4432, 0.1321, 0.8858], ["O", 0.3864, 0.1218, 0.7333], ["O", 0.0272, 0.3722, 0.7282], ["O", 0.7048, 0.6501, 0.6589], ["Al", 0.1495, 0.5825, 0.8373], ["O", 0.9581, 0.7092, 0.5513], ["Al", 0.8455, 0.4124, 0.5281], ["O", 0.7813, 0.5441, 0.5529], ["Al", 0.1279, 0.1262, 0.5228], ["Al", 0.4677, 0.3609, 0.6869], ["O", 0.8337, 0.6454, 0.877], ["O", 0.1933, 0.2031, 0.6805], ["O", 0.0565, 0.102, 0.8836], ["Al", 0.4139, 0.9816, 0.9042], ["O", 0.2163, 0.4461, 0.8562], ["O", 0.4039, 0.0492, 0.6319], ["Al", 0.7729, 0.426, 0.7518], ["Al", 0.6428, 0.6155, 0.537], ["Al", 0.6297, 0.7776, 0.6387], ["O", 0.9184, 0.5581, 0.6376], ["O", 0.4857, 0.3617, 0.7426], ["Al", 0.9887, 0.6886, 0.8893], ["Al", 0.9376, 0.5608, 0.581], ["O", 0.9359, 0.907, 0.494], ["O", 0.8645, 0.9458, 0.5777], ["O", 0.3595, 0.8241, 0.758], ["Al", 0.8468, 0.6238, 0.6835], ["O", 0.1907, 0.3332, 0.5882], ["Al", 0.1954, 0.3558, 0.6988], ["Al", 0.7782, 0.6695, 0.9293], ["O", 0.4662, 0.9513, 0.5112], ["O", 0.5802, 0.6204, 0.5955], ["Al", 0.9641, 0.2535, 0.7705]]}, "structure_after_r2scan_melt": {"lattice_angstrom": [[11.361, 0.0, 0.0], [0.0, 11.361, 0.0], [0.0, 0.0, 30.838]], "sites_fractional": [["Ge", 0.042, 0.9848, 0.4582], ["Ge", 0.2734, 0.3006, 0.4681], ["Ge", 0.9987, 0.4947, 0.4472], ["Ge", 0.2565, 0.7081, 0.4586], ["Ge", 0.5575, 0.9897, 0.4616], ["Ge", 0.802, 0.2731, 0.4645], ["Ge", 0.5313, 0.4729, 0.4704], ["Ge", 0.7355, 0.7317, 0.4695], ["Ge", 0.1393, 0.3693, 0.4088], ["Ge", 0.3999, 0.135, 0.4281], ["Ge", 0.1567, 0.864, 0.41], ["Ge", 0.4082, 0.5974, 0.4164], ["Ge", 0.6486, 0.3689, 0.4167], ["Ge", 0.892, 0.1103, 0.4202], ["Ge", 0.639, 0.8563, 0.4108], ["Ge", 0.8697, 0.637, 0.4136], ["Ge", 0.9991, 0.2454, 0.3693], ["Ge", 0.2692, 0.0154, 0.3717], ["Ge", 0.0068, 0.7549, 0.3682], ["Ge", 0.2561, 0.5035, 0.3668], ["Ge", 0.5074, 0.2536, 0.372], ["Ge", 0.7536, 0.001, 0.37], ["Ge", 0.4974, 0.7502, 0.3682], ["Ge", 0.7543, 0.5055, 0.3688], ["Ge", 0.125, 0.125, 0.3224], ["Ge", 0.375, 0.375, 0.3224], ["Ge", 0.125, 0.625, 0.3224], ["Ge", 0.375, 0.875, 0.3224], ["Ge", 0.625, 0.125, 0.3224], ["Ge", 0.875, 0.375, 0.3224], ["Ge", 0.625, 0.625, 0.3224], ["Ge", 0.875, 0.875, 0.3224], ["Ge", 0.0, 0.0, 0.2763], ["Ge", 0.25, 0.25, 0.2763], ["Ge", 0.0, 0.5, 0.2763], ["Ge", 0.25, 0.75, 0.2763], ["Ge", 0.5, 0.0, 0.2763], ["Ge", 0.75, 0.25, 0.2763], ["Ge", 0.5, 0.5, 0.2763], ["Ge", 0.75, 0.75, 0.2763], ["Ge", 0.125, 0.375, 0.2303], ["Ge", 0.375, 0.125, 0.2303], ["Ge", 0.125, 0.875, 0.2303], ["Ge", 0.375, 0.625, 0.2303], ["Ge", 0.625, 0.375, 0.2303], ["Ge", 0.875, 0.125, 0.2303], ["Ge", 0.625, 0.875, 0.2303], ["Ge", 0.875, 0.625, 0.2303], ["Ge", 0.0, 0.25, 0.1842], ["Ge", 0.25, 0.0, 0.1842], ["Ge", 0.0, 0.75, 0.1842], ["Ge", 0.25, 0.5, 0.1842], ["Ge", 0.5, 0.25, 0.1842], ["Ge", 0.75, 0.0, 0.1842], ["Ge", 0.5, 0.75, 0.1842], ["Ge", 0.75, 0.5, 0.1842], ["Ge", 0.125, 0.125, 0.1382], ["Ge", 0.375, 0.375, 0.1382], ["Ge", 0.125, 0.625, 0.1382], ["Ge", 0.375, 0.875, 0.1382], ["Ge", 0.625, 0.125, 0.1382], ["Ge", 0.875, 0.375, 0.1382], ["Ge", 0.625, 0.625, 0.1382], ["Ge", 0.875, 0.875, 0.1382], ["Ge", 0.0018, 0.0024, 0.0907], ["Ge", 0.2473, 0.2478, 0.0902], ["Ge", 0.9937, 0.5028, 0.0925], ["Ge", 0.255, 0.75, 0.09], ["Ge", 0.4992, 0.0014, 0.0902], ["Ge", 0.7422, 0.255, 0.0935], ["Ge", 0.5054, 0.4934, 0.092], ["Ge", 0.7423, 0.7512, 0.0887], ["Ge", 0.1063, 0.3683, 0.0463], ["Ge", 0.3846, 0.1338, 0.0463], ["Ge", 0.136, 0.8881, 0.0442], ["Ge", 0.3803, 0.6105, 0.0423], ["Ge", 0.6077, 0.3547, 0.0463], ["Ge", 0.8621, 0.1313, 0.047], ["Ge", 0.6103, 0.8729, 0.0399], ["Ge", 0.8694, 0.6202, 0.0449], ["Ge", 0.9546, 0.2727, 0.9992], ["Ge", 0.3071, 0.9861, 0.9878], ["Ge", 0.9826, 0.7719, 0.004], ["Ge", 0.2158, 0.5131, 0.0078], ["Ge", 0.481, 0.2331, 0.972], ["Ge", 0.7705, 0.9787, 0.0029], ["Ge", 0.4841, 0.7953, 0.9747], ["Ge", 0.7494, 0.4705, 0.0015], ["O", 0.8404, 0.496, 0.6508], ["Al", 0.5222, 0.2424, 0.6501], ["O", 0.8806, 0.2906, 0.7917], ["O", 0.6651, 0.5367, 0.9604], ["Al", 0.2577, 0.6525, 0.6644], ["O", 0.8772, 0.879, 0.0217], ["Al", 0.5319, 0.9028, 0.5532], ["O", 0.1283, 0.0312, 0.5818], ["O", 0.7124, 0.3029, 0.8452], ["Al", 0.9745, 0.4069, 0.7785], ["O", 0.3607, 0.9206, 0.7504], ["O", 0.3338, 0.8309, 0.9875], ["Al", 0.6142, 0.5804, 0.7522], ["Al", 0.095, 0.384, 0.5545], ["O", 0.8821, 0.9927, 0.71], ["O", 0.6724, 0.9054, 0.7344], ["O", 0.7709, 0.4964, 0.887], ["O", 0.6068, 0.3966, 0.6591], ["Al", 0.2151, 0.3836, 0.774], ["Al", 0.0859, 0.7552, 0.5128], ["O", 0.7511, 0.8911, 0.807], ["Al", 0.6576, 0.5819, 0.8666], ["Al", 0.228, 0.9745, 0.7243], ["Al", 0.1136, 0.5942, 0.5992], ["Al", 0.782, 0.9843, 0.5345], ["Al", 0.7947, 0.1903, 0.8205], ["Al", 0.4396, 0.0211, 0.8956], ["Al", 0.6577, 0.3382, 0.5564], ["O", 0.1054, 0.8725, 0.7272], ["O", 0.6013, 0.2418, 0.5975], ["O", 0.317, 0.3325, 0.735], ["Al", 0.6264, 0.8193, 0.7802], ["Al", 0.0827, 0.8526, 0.7862], ["Al", 0.8547, 0.1133, 0.6651], ["O", 0.1744, 0.1173, 0.7362], ["O", 0.9357, 0.3621, 0.8794], ["Al", 0.7475, 0.4099, 0.8047], ["Al", 0.337, 0.7464, 0.5659], ["O", 0.4548, 0.6342, 0.9857], ["O", 0.6186, 0.7775, 0.5565], ["Al", 0.4582, 0.4739, 0.8356], ["O", 0.9099, 0.3905, 0.4783], ["O", 0.1486, 0.3531, 0.6667], ["O", 0.3525, 0.5344, 0.6553], ["O", 0.7415, 0.2461, 0.5192], ["O", 0.5928, 0.9918, 0.8834], ["O", 0.3633, 0.3854, 0.8697], ["O", 0.8359, 0.8674, 0.5703], ["Al", 0.4308, 0.805, 0.7216], ["O", 0.2474, 0.7661, 0.5163], ["Al", 0.0872, 0.4776, 0.7025], ["O", 0.2483, 0.4933, 0.9468], ["Al", 0.6949, 0.2267, 0.733], ["O", 0.31, 0.7084, 0.7142], ["Al", 0.8183, 0.7583, 0.8218], ["O", 0.831, 0.083, 0.8614], ["O", 0.0431, 0.5817, 0.8991], ["O", 0.0331, 0.1308, 0.6656], ["O", 0.394, 0.3979, 0.4788], ["O", 0.7051, 0.0307, 0.6603], ["O", 0.2015, 0.0185, 0.938], ["O", 0.1137, 0.5878, 0.6607], ["O", 0.9534, 0.5118, 0.7325], ["Al", 0.162, 0.1252, 0.7959], ["O", 0.7445, 0.6845, 0.7758], ["O", 0.7143, 0.5737, 0.7065], ["Al", 0.659, 0.0981, 0.6101], ["O", 0.9584, 0.7779, 0.9487], ["O", 0.8945, 0.6994, 0.8654], ["Al", 0.5731, 0.8383, 0.8717], ["Al", 0.9681, 0.0219, 0.8466], ["O", 0.9982, 0.5021, 0.5731], ["Al", 0.2732, 0.6337, 0.7692], ["O", 0.452, 0.3907, 0.9537], ["O", 0.5768, 0.4496, 0.53], ["O", 0.4343, 0.0046, 0.9522], ["O", 0.3558, 0.5435, 0.802], ["O", 0.107, 0.6306, 0.4761], ["Al", 0.9714, 0.8701, 0.6985], ["O", 0.7191, 0.5949, 0.5763], ["O", 0.7943, 0.2472, 0.6898], ["O", 0.2513, 0.2452, 0.8066], ["O", 0.501, 0.4824, 0.7306], ["O", 0.5142, 0.7769, 0.9194], ["Al", 0.1963, 0.9031, 0.8988], ["O", 0.1933, 0.9732, 0.8025], ["O", 0.6104, 0.624, 0.4847], ["Al", 0.1127, 0.0172, 0.636], ["Al", 0.7432, 0.4205, 0.6872], ["O", 0.1235, 0.6308, 0.9899], ["Al", 0.7184, 0.0742, 0.9069], ["O", 0.4088, 0.1485, 0.8721], ["O", 0.7348, 0.1216, 0.7729], ["O", 0.8803, 0.6879, 0.6164], ["O", 0.6201, 0.5184, 0.8123], ["O", 0.0151, 0.8929, 0.6429], ["O", 0.7994, 0.3696, 0.579], ["O", 0.6748, 0.7298, 0.8554], ["Al", 0.8475, 0.5123, 0.5937], ["Al", 0.1564, 0.6152, 0.9333], ["O", 0.6477, 0.0019, 0.5679], ["O", 0.1726, 0.2869, 0.8996], ["O", 0.4994, 0.8503, 0.818], ["O", 0.4918, 0.0897, 0.6353], ["O", 0.7197, 0.218, 0.9238], ["O", 0.0547, 0.1532, 0.8388], ["Al", 0.0111, 0.7494, 0.8976], ["O", 0.9648, 0.7456, 0.787], ["Al", 0.4744, 0.4586, 0.6742], ["Al", 0.6463, 0.8974, 0.6791], ["Al", 0.517, 0.5285, 0.9459], ["O", 0.7048, 0.0028, 0.4853], ["O", 0.4081, 0.8814, 0.5888], ["Al", 0.9627, 0.8124, 0.5968], ["O", 0.0295, 0.1867, 0.9605], ["O", 0.3966, 0.3282, 0.647], ["O", 0.0951, 0.4061, 0.8168], ["O", 0.7087, 0.3809, 0.7489], ["Al", 0.067, 0.3048, 0.8594], ["O", 0.9984, 0.873, 0.498], ["O", 0.1812, 0.5268, 0.7467], ["Al", 0.8039, 0.6524, 0.6675], ["O", 0.1163, 0.0903, 0.4901], ["O", 0.9606, 0.9746, 0.7918], ["Al", 0.3348, 0.8833, 0.81], ["O", 0.5338, 0.719, 0.7491], ["O", 0.074, 0.3304, 0.7402], ["O", 0.2293, 0.7622, 0.7973], ["O", 0.0477, 0.9051, 0.8732], ["O", 0.9004, 0.0861, 0.535], ["Al", 0.7395, 0.7499, 0.5909], ["O", 0.3307, 0.9225, 0.8694], ["O", 0.0573, 0.7212, 0.5665], ["O", 0.7625, 0.9803, 0.9469], ["O", 0.5182, 0.5442, 0.8872], ["O", 0.8203, 0.1442, 0.6098], ["O", 0.2547, 0.9858, 0.664], ["Al", 0.8049, 0.9779, 0.7614], ["O", 0.7026, 0.7736, 0.6494], ["Al", 0.8638, 0.2289, 0.5637], ["O", 0.18, 0.3394, 0.5118], ["Al", 0.0569, 0.1069, 0.5415], ["Al", 0.5833, 0.6182, 0.5432], ["O", 0.8534, 0.3793, 0.9697], ["O", 0.5457, 0.2298, 0.714], ["O", 0.1742, 0.7526, 0.9092], ["Al", 0.1686, 0.174, 0.9397], ["O", 0.2426, 0.7047, 0.611], ["O", 0.4871, 0.8721, 0.6747], ["Al", 0.3772, 0.2576, 0.8385], ["Al", 0.8898, 0.6442, 0.7532], ["Al", 0.2697, 0.4073, 0.6354], ["O", 0.8748, 0.5116, 0.8096], ["O", 0.301, 0.2351, 0.9595], ["Al", 0.3097, 0.3621, 0.9231], ["Al", 0.4628, 0.3352, 0.7482], ["O", 0.0206, 0.2521, 0.5647], ["O", 0.2035, 0.4611, 0.5885], ["O", 0.4813, 0.3272, 0.8043], ["Al", 0.9188, 0.5297, 0.869], ["O", 0.8986, 0.7333, 0.7045], ["Al", 0.116, 0.227, 0.7006], ["Al", 0.7895, 0.34, 0.902], ["O", 0.4717, 0.9255, 0.5032], ["O", 0.4357, 0.6406, 0.5551], ["Al", 0.4007, 0.9666, 0.6385]]}, "structure_after_r2scan": {"lattice_angstrom": [[11.361, 0.0, 0.0], [0.0, 11.361, 0.0], [0.0, 0.0, 30.838]], "sites_fractional": [["Ge", 0.0305, 0.9863, 0.4612], ["Ge", 0.2622, 0.3057, 0.469], ["Ge", 0.9926, 0.5015, 0.4478], ["Ge", 0.239, 0.711, 0.4615], ["Ge", 0.555, 0.9872, 0.4635], ["Ge", 0.7976, 0.2816, 0.464], ["Ge", 0.5215, 0.4788, 0.4699], ["Ge", 0.7289, 0.735, 0.4728], ["Ge", 0.133, 0.3749, 0.4096], ["Ge", 0.3926, 0.1319, 0.428], ["Ge", 0.1469, 0.8667, 0.4125], ["Ge", 0.394, 0.6051, 0.4187], ["Ge", 0.6426, 0.3727, 0.4169], ["Ge", 0.8835, 0.1127, 0.4213], ["Ge", 0.6371, 0.8525, 0.4107], ["Ge", 0.8595, 0.6401, 0.4141], ["Ge", 0.9976, 0.2431, 0.37], ["Ge", 0.2671, 0.0095, 0.3722], ["Ge", 0.0022, 0.7518, 0.3694], ["Ge", 0.2562, 0.5051, 0.368], ["Ge", 0.5026, 0.2503, 0.3725], ["Ge", 0.7513, 0.9991, 0.3702], ["Ge", 0.4946, 0.7466, 0.3686], ["Ge", 0.7531, 0.5025, 0.3682], ["Ge", 0.125, 0.125, 0.3224], ["Ge", 0.375, 0.375, 0.3224], ["Ge", 0.125, 0.625, 0.3224], ["Ge", 0.375, 0.875, 0.3224], ["Ge", 0.625, 0.125, 0.3224], ["Ge", 0.875, 0.375, 0.3224], ["Ge", 0.625, 0.625, 0.3224], ["Ge", 0.875, 0.875, 0.3224], ["Ge", 0.0, 0.0, 0.2763], ["Ge", 0.25, 0.25, 0.2763], ["Ge", 0.0, 0.5, 0.2763], ["Ge", 0.25, 0.75, 0.2763], ["Ge", 0.5, 0.0, 0.2763], ["Ge", 0.75, 0.25, 0.2763], ["Ge", 0.5, 0.5, 0.2763], ["Ge", 0.75, 0.75, 0.2763], ["Ge", 0.125, 0.375, 0.2303], ["Ge", 0.375, 0.125, 0.2303], ["Ge", 0.125, 0.875, 0.2303], ["Ge", 0.375, 0.625, 0.2303], ["Ge", 0.625, 0.375, 0.2303], ["Ge", 0.875, 0.125, 0.2303], ["Ge", 0.625, 0.875, 0.2303], ["Ge", 0.875, 0.625, 0.2303], ["Ge", 0.0, 0.25, 0.1842], ["Ge", 0.25, 0.0, 0.1842], ["Ge", 0.0, 0.75, 0.1842], ["Ge", 0.25, 0.5, 0.1842], ["Ge", 0.5, 0.25, 0.1842], ["Ge", 0.75, 0.0, 0.1842], ["Ge", 0.5, 0.75, 0.1842], ["Ge", 0.75, 0.5, 0.1842], ["Ge", 0.125, 0.125, 0.1382], ["Ge", 0.375, 0.375, 0.1382], ["Ge", 0.125, 0.625, 0.1382], ["Ge", 0.375, 0.875, 0.1382], ["Ge", 0.625, 0.125, 0.1382], ["Ge", 0.875, 0.375, 0.1382], ["Ge", 0.625, 0.625, 0.1382], ["Ge", 0.875, 0.875, 0.1382], ["Ge", 0.998, 0.006, 0.0904], ["Ge", 0.2442, 0.2503, 0.0902], ["Ge", 0.9943, 0.5025, 0.0928], ["Ge", 0.2498, 0.7583, 0.0892], ["Ge", 0.4896, 0.0086, 0.0897], ["Ge", 0.7443, 0.2531, 0.0949], ["Ge", 0.5023, 0.4991, 0.0918], ["Ge", 0.7406, 0.751, 0.0885], ["Ge", 0.1013, 0.3649, 0.0457], ["Ge", 0.3751, 0.1429, 0.0396], ["Ge", 0.1301, 0.8913, 0.0432], ["Ge", 0.3757, 0.6173, 0.0434], ["Ge", 0.6228, 0.3679, 0.0477], ["Ge", 0.8577, 0.1313, 0.0475], ["Ge", 0.602, 0.8756, 0.0409], ["Ge", 0.8728, 0.6245, 0.0452], ["Ge", 0.9466, 0.2721, 0.9979], ["Ge", 0.2893, 0.9849, 0.9929], ["Ge", 0.9829, 0.7734, 0.0056], ["Ge", 0.2101, 0.5177, 0.0107], ["Ge", 0.517, 0.2588, 0.9899], ["Ge", 0.7628, 0.9774, 0.0045], ["Ge", 0.473, 0.8164, 0.9759], ["Ge", 0.7553, 0.4832, 0.0031], ["O", 0.8052, 0.4901, 0.6534], ["Al", 0.4961, 0.2551, 0.638], ["O", 0.8823, 0.2959, 0.795], ["O", 0.6597, 0.5416, 0.9641], ["Al", 0.2492, 0.6471, 0.6676], ["O", 0.8708, 0.879, 0.0236], ["Al", 0.5211, 0.9055, 0.5554], ["O", 0.1169, 0.0338, 0.5853], ["O", 0.7185, 0.3075, 0.8493], ["Al", 0.9745, 0.4111, 0.7824], ["O", 0.3543, 0.9204, 0.7517], ["O", 0.3194, 0.8281, 0.9899], ["Al", 0.605, 0.5857, 0.7586], ["Al", 0.0805, 0.3897, 0.555], ["O", 0.8726, 0.9907, 0.7126], ["O", 0.6659, 0.9082, 0.7376], ["O", 0.7688, 0.5025, 0.8908], ["O", 0.564, 0.3719, 0.6696], ["Al", 0.2159, 0.3859, 0.7753], ["Al", 0.0735, 0.758, 0.5171], ["O", 0.7445, 0.8947, 0.8115], ["Al", 0.6512, 0.5866, 0.8721], ["Al", 0.2205, 0.9769, 0.7277], ["Al", 0.0991, 0.5971, 0.6024], ["Al", 0.7716, 0.9815, 0.5376], ["Al", 0.8014, 0.1956, 0.825], ["Al", 0.4342, 0.0293, 0.9021], ["Al", 0.651, 0.3419, 0.5528], ["O", 0.0959, 0.8781, 0.7297], ["O", 0.5877, 0.2462, 0.5919], ["O", 0.3322, 0.3485, 0.7363], ["Al", 0.6196, 0.8234, 0.7833], ["Al", 0.0748, 0.8572, 0.7887], ["Al", 0.8367, 0.1109, 0.6691], ["O", 0.1664, 0.1234, 0.7365], ["O", 0.9371, 0.3686, 0.883], ["Al", 0.7441, 0.4152, 0.8089], ["Al", 0.3249, 0.7472, 0.5693], ["O", 0.4515, 0.6439, 0.9894], ["O", 0.6029, 0.7773, 0.5606], ["Al", 0.4407, 0.4843, 0.8455], ["O", 0.9052, 0.3968, 0.4796], ["O", 0.1263, 0.357, 0.6692], ["O", 0.329, 0.517, 0.6638], ["O", 0.7349, 0.2482, 0.5169], ["O", 0.5866, 0.999, 0.887], ["O", 0.344, 0.4022, 0.8797], ["O", 0.8224, 0.8628, 0.5737], ["Al", 0.4222, 0.8057, 0.7226], ["O", 0.2335, 0.7701, 0.5197], ["Al", 0.0785, 0.4799, 0.7057], ["O", 0.2483, 0.4982, 0.9514], ["Al", 0.6862, 0.2199, 0.7414], ["O", 0.3034, 0.708, 0.7162], ["Al", 0.8112, 0.7603, 0.8265], ["O", 0.833, 0.0863, 0.865], ["O", 0.0424, 0.5836, 0.9012], ["O", 0.0152, 0.1293, 0.6674], ["O", 0.3877, 0.3947, 0.4782], ["O", 0.6968, 0.0224, 0.6598], ["O", 0.1955, 0.0208, 0.9413], ["O", 0.1011, 0.5896, 0.6632], ["O", 0.9487, 0.5123, 0.7363], ["Al", 0.1585, 0.132, 0.7956], ["O", 0.7353, 0.6896, 0.7804], ["O", 0.7029, 0.5691, 0.7133], ["Al", 0.6475, 0.102, 0.6124], ["O", 0.9589, 0.7859, 0.9503], ["O", 0.8948, 0.701, 0.8675], ["Al", 0.5687, 0.8447, 0.8745], ["Al", 0.9703, 0.0257, 0.849], ["O", 0.9829, 0.5055, 0.5766], ["Al", 0.2657, 0.6381, 0.7725], ["O", 0.4498, 0.3899, 0.9613], ["O", 0.5675, 0.4523, 0.5285], ["O", 0.4296, 0.9898, 0.9571], ["O", 0.3469, 0.5511, 0.8075], ["O", 0.0935, 0.635, 0.4795], ["Al", 0.961, 0.8658, 0.7008], ["O", 0.7057, 0.5957, 0.5769], ["O", 0.7737, 0.2418, 0.6947], ["O", 0.2561, 0.2472, 0.8075], ["O", 0.4984, 0.4813, 0.7398], ["O", 0.5063, 0.7848, 0.9215], ["Al", 0.1949, 0.9069, 0.9008], ["O", 0.1917, 0.9813, 0.7997], ["O", 0.6001, 0.6303, 0.4855], ["Al", 0.1011, 0.0166, 0.6392], ["Al", 0.7107, 0.4136, 0.6922], ["O", 0.1167, 0.6336, 0.9908], ["Al", 0.718, 0.0772, 0.909], ["O", 0.3958, 0.1663, 0.8871], ["O", 0.744, 0.1194, 0.7793], ["O", 0.8674, 0.6825, 0.6207], ["O", 0.6171, 0.524, 0.8174], ["O", 0.0045, 0.8892, 0.6456], ["O", 0.7882, 0.3725, 0.5773], ["O", 0.673, 0.7353, 0.8612], ["Al", 0.8318, 0.5115, 0.5965], ["Al", 0.1573, 0.6174, 0.9356], ["O", 0.6355, 0.0055, 0.5691], ["O", 0.1752, 0.2747, 0.8994], ["O", 0.4941, 0.8541, 0.8213], ["O", 0.4855, 0.0965, 0.6361], ["O", 0.7168, 0.2217, 0.9266], ["O", 0.053, 0.1576, 0.8381], ["Al", 0.0102, 0.7537, 0.8996], ["O", 0.956, 0.7493, 0.7893], ["Al", 0.4215, 0.4217, 0.6934], ["Al", 0.6388, 0.894, 0.6818], ["Al", 0.511, 0.5341, 0.9522], ["O", 0.7, 0.0006, 0.4873], ["O", 0.3939, 0.8877, 0.5907], ["Al", 0.9453, 0.8081, 0.6014], ["O", 0.0079, 0.1867, 0.9566], ["O", 0.357, 0.306, 0.647], ["O", 0.0994, 0.4092, 0.8189], ["O", 0.6972, 0.3741, 0.7551], ["Al", 0.0666, 0.3075, 0.8619], ["O", 0.9876, 0.8754, 0.5004], ["O", 0.1806, 0.528, 0.7471], ["Al", 0.787, 0.647, 0.6719], ["O", 0.1039, 0.0924, 0.4931], ["O", 0.9547, 0.975, 0.7951], ["Al", 0.3293, 0.8887, 0.8123], ["O", 0.5254, 0.7238, 0.752], ["O", 0.0762, 0.3315, 0.7444], ["O", 0.2183, 0.7679, 0.8001], ["O", 0.0497, 0.9086, 0.8738], ["O", 0.8881, 0.0843, 0.5401], ["Al", 0.723, 0.7471, 0.5948], ["O", 0.3257, 0.935, 0.8704], ["O", 0.0467, 0.7269, 0.5715], ["O", 0.7622, 0.9793, 0.9482], ["O", 0.5134, 0.5493, 0.8931], ["O", 0.8024, 0.1532, 0.6134], ["O", 0.2457, 0.9881, 0.667], ["Al", 0.8031, 0.9782, 0.7663], ["O", 0.6864, 0.7666, 0.6527], ["Al", 0.8519, 0.2288, 0.5661], ["O", 0.1688, 0.351, 0.5115], ["Al", 0.0443, 0.108, 0.5447], ["Al", 0.5709, 0.6191, 0.5443], ["O", 0.8499, 0.3818, 0.9695], ["O", 0.5345, 0.2126, 0.7377], ["O", 0.1747, 0.7574, 0.9113], ["Al", 0.156, 0.1765, 0.9437], ["O", 0.2368, 0.7007, 0.6142], ["O", 0.4784, 0.8787, 0.6766], ["Al", 0.3574, 0.2692, 0.8509], ["Al", 0.8792, 0.6439, 0.757], ["Al", 0.2461, 0.4035, 0.6365], ["O", 0.8728, 0.5154, 0.8123], ["O", 0.2613, 0.252, 0.9731], ["Al", 0.303, 0.3574, 0.9332], ["Al", 0.4724, 0.3341, 0.7636], ["O", 0.0081, 0.2555, 0.5647], ["O", 0.1871, 0.4629, 0.5898], ["O", 0.4695, 0.3398, 0.8193], ["Al", 0.917, 0.535, 0.8722], ["O", 0.8854, 0.7301, 0.707], ["Al", 0.0959, 0.2283, 0.7016], ["Al", 0.7895, 0.3453, 0.906], ["O", 0.4646, 0.9293, 0.5045], ["O", 0.4226, 0.6403, 0.5556], ["Al", 0.3927, 0.9718, 0.6408]]}, "definitions": "The barrier for holes is the channel's valence edge less the insulator's, and that for electrons is the insulator's conduction edge less the channel's. By our own rule, the glass's valence edge passes over one filled level for every 20 anions, which in oxides usually puts it 0.2 to 0.7 eV under the highest, and with nitrogen can put it further. Its conduction edge passes over up to as many empty levels that are spread over fewer than ten atoms.", "run_times": ["r²SCAN and HSE06 on the channel's crystal in our DFT code (8 atoms): 44 s on 16 vCPUs (Intel Xeon).", "melt, quench and vibrations of the glass with PET-MAD, 6 runs (125 atoms): 1,840 to 2,189 s each on 4 vCPUs (Intel Xeon).", "r²SCAN relaxation of the glass in our DFT code, 6 runs (125 atoms): 111 to 282 s each on 16 vCPUs (AMD EPYC, Intel Xeon).", "levels of the glass in our DFT code, once with HSE06 and twice with dielectric-dependent PBE0, 6 runs (125 atoms): 141 to 354 s each on 16 vCPUs (AMD EPYC, Intel Xeon).", "melt and quench of the insulator on the channel with PET-MAD, 10 runs (254 atoms): 666 to 2,299 s each on 16 vCPUs (AMD EPYC, Intel Xeon).", "r²SCAN dynamics of the stack in our DFT code, 390 runs (254 atoms): 578 to 5,169 s each on 16 vCPUs (AMD EPYC, Intel Xeon).", "r²SCAN relaxation of the stack in our DFT code, 20 runs (254 atoms): 151 to 1,017 s each on 16 vCPUs (AMD EPYC, Intel Xeon)."]}